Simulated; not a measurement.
{"material": "amorphous Hf₀.₉Lu₀.₁O₁.₉₅ on Si", "family": "amorphous insulators on silicon, germanium and other cubic channels", "design": {"channel": "Si", "host": "Hf", "guest": "Lu", "share": 0.1, "nitrogen": 0}, "what": "one cell of amorphous Hf₀.₉Lu₀.₁O₁.₉₅", "formula": "Hf32Lu4O70", "method": "Quenched from the melt with the learned potential PET-MAD, which also gave the vibrations, and relaxed with its cell in r²SCAN (our DFT code). The gap with vibrations is from one snapshot, so its difference from the gap at rest is noisy. A gap is at Γ. It passes over one filled level for every 20 anions, and up to as many empty ones that are spread over fewer than ten atoms. The optical permittivity is from r²SCAN in VASP.", "check_against_measurements": {"summary": "This method failed its check, against internal photoemission from one group on 12 channels and photoemission from seven groups on silicon. Between channels, a change in the insulator's conduction edge over the channel's valence edge was 0.68 eV off (root mean square), where 0.5 was allowed and predicting no change gives 0.70. A change of insulator was 0.69 eV off for electrons, against 0.64, and 0.87 for holes, against 0.92. Without silica, both were about twice as far off as predicting no change. Against internal photoemission, the conduction edges of insulators other than silica lay 0.5 eV too low on silicon, on average, and 0.5 eV too high on germanium. Barriers for holes were 0.7 eV too high on average, and Al₂O₃'s and HfO₂'s on silicon 0.9 to 2.3 eV too high. Nine of the alloy channels weren't compared, SiGe among them. The channel's gap, which the barrier for electrons subtracts, is unchecked, as are the density, the permittivity and the bonds.", "properties": {}}, "caveats": ["By our own rule, a cell is partly crystallised if its cations' strongest Bragg peak is over half a perfect crystal's. Glassy ones have 0.15 to 0.4 of it, and some lie between.", "The hybrid's gaps of these glasses can miss those of real films by about 2 eV either way. Silica's is 9.9 eV against a measured 8.9 (Afanas'ev and Stesmans, 2000)."], "quench_ps": 13.8, "partly_crystallised": false, "density_g_cm3": 9.03, "optical_permittivity_zz": 4.084, "gap_ev": {"r2scan": 4.526, "hse06": 5.594, "dielectric_dependent_pbe0": 6.3, "dielectric_dependent_pbe0_with_vibrations": 6.011}, "cations": {"Hf": {"anions_around": 6.531, "median_bond_angstrom": 2.115}, "Lu": {"anions_around": 7.25, "median_bond_angstrom": 2.261}}, "largest_force_left_ev_angstrom": 0.029, "structure_from_learned_potential": {"lattice_angstrom": [[11.225, 0.0, 0.0], [0.0, 11.225, 0.0], [0.0, 0.0, 11.225]], "sites_fractional": [["O", 0.5697, 0.3451, 0.7428], ["Lu", 0.3052, 0.9119, 0.5048], ["O", 0.6666, 0.3655, 0.4548], ["O", 0.543, 0.8558, 0.9035], ["Hf", 0.5661, 0.7018, 0.619], ["Hf", 0.884, 0.1666, 0.1793], ["Hf", 0.422, 0.4426, 0.1202], ["Hf", 0.5936, 0.9704, 0.3051], ["Hf", 0.4458, 0.7103, 0.3574], ["Hf", 0.757, 0.7696, 0.8308], ["O", 0.6642, 0.8423, 0.6976], ["O", 0.7177, 0.9022, 0.421], ["O", 0.0858, 0.9715, 0.7785], ["O", 0.4572, 0.8504, 0.6279], ["O", 0.2367, 0.4719, 0.4655], ["O", 0.0897, 0.6463, 0.1973], ["O", 0.5283, 0.1041, 0.8883], ["Hf", 0.2827, 0.3324, 0.5939], ["O", 0.4978, 0.024, 0.1545], ["O", 0.2912, 0.3792, 0.9176], ["O", 0.9088, 0.0253, 0.5574], ["O", 0.0342, 0.4278, 0.3019], ["O", 0.8123, 0.3222, 0.2222], ["Hf", 0.1802, 0.5026, 0.8373], ["O", 0.7117, 0.6277, 0.9436], ["O", 0.2707, 0.0595, 0.1062], ["O", 0.3372, 0.8311, 0.0267], ["O", 0.9237, 0.7536, 0.7625], ["O", 0.8082, 0.9501, 0.8424], ["O", 0.3906, 0.3336, 0.2987], ["O", 0.2798, 0.4872, 0.686], ["O", 0.0086, 0.0411, 0.116], ["Hf", 0.5981, 0.257, 0.5902], ["Hf", 0.797, 0.0618, 0.6914], ["Hf", 0.0413, 0.4834, 0.1283], ["O", 0.2, 0.2128, 0.2263], ["O", 0.5972, 0.6228, 0.4373], ["O", 0.0779, 0.9331, 0.4064], ["O", 0.7313, 0.6208, 0.7083], ["Hf", 0.7447, 0.7163, 0.3467], ["O", 0.4084, 0.5597, 0.2744], ["Hf", 0.204, 0.3724, 0.3213], ["O", 0.6138, 0.0814, 0.6515], ["O", 0.9045, 0.8069, 0.3026], ["O", 0.8433, 0.1705, 0.0076], ["O", 0.0399, 0.3971, 0.8084], ["O", 0.5125, 0.6237, 0.7717], ["Hf", 0.9325, 0.3046, 0.93], ["Hf", 0.9165, 0.6336, 0.6183], ["O", 0.4086, 0.2606, 0.0809], ["Lu", 0.8585, 0.3995, 0.3915], ["Hf", 0.6622, 0.4901, 0.8281], ["Hf", 0.4037, 0.0004, 0.9962], ["O", 0.314, 0.1489, 0.9178], ["O", 0.0964, 0.1747, 0.9108], ["Hf", 0.2237, 0.6269, 0.5625], ["Hf", 0.109, 0.793, 0.7787], ["O", 0.1168, 0.2372, 0.6616], ["Hf", 0.4539, 0.2694, 0.8791], ["O", 0.2583, 0.7404, 0.3988], ["O", 0.2065, 0.798, 0.629], ["Hf", 0.5203, 0.9606, 0.7539], ["Lu", 0.9716, 0.0198, 0.9305], ["O", 0.5984, 0.774, 0.2552], ["O", 0.8888, 0.4667, 0.5801], ["O", 0.3624, 0.2258, 0.7159], ["Hf", 0.392, 0.151, 0.2516], ["Hf", 0.5189, 0.4411, 0.3828], ["O", 0.9632, 0.2679, 0.4975], ["O", 0.4604, 0.8855, 0.3929], ["Hf", 0.0816, 0.1287, 0.5037], ["O", 0.5295, 0.125, 0.3672], ["O", 0.1159, 0.5752, 0.9885], ["Hf", 0.424, 0.7147, 0.9082], ["Hf", 0.9348, 0.3164, 0.6665], ["O", 0.8, 0.5631, 0.2733], ["Hf", 0.2143, 0.2432, 0.0422], ["Hf", 0.0833, 0.7568, 0.338], ["Hf", 0.2123, 0.103, 0.7706], ["O", 0.9088, 0.1667, 0.7838], ["O", 0.2179, 0.0503, 0.5946], ["O", 0.3463, 0.9643, 0.8087], ["O", 0.8945, 0.4595, 0.0287], ["Hf", 0.8807, 0.9662, 0.3844], ["O", 0.0654, 0.8302, 0.9594], ["O", 0.4124, 0.5972, 0.0308], ["Hf", 0.1423, 0.0262, 0.2388], ["O", 0.2875, 0.0401, 0.3497], ["O", 0.2508, 0.6949, 0.8575], ["O", 0.4095, 0.6464, 0.5329], ["O", 0.0497, 0.6544, 0.4844], ["Hf", 0.1771, 0.7415, 0.0555], ["O", 0.208, 0.2456, 0.4509], ["O", 0.9934, 0.1168, 0.3302], ["O", 0.5629, 0.4115, 0.9681], ["O", 0.774, 0.0481, 0.2563], ["O", 0.2286, 0.4261, 0.1439], ["O", 0.8066, 0.3881, 0.8176], ["O", 0.7724, 0.2339, 0.6242], ["Lu", 0.7312, 0.4767, 0.1197], ["O", 0.0907, 0.6139, 0.7055], ["O", 0.5784, 0.4261, 0.2138], ["O", 0.1622, 0.8538, 0.1974], ["O", 0.0393, 0.3021, 0.0825], ["O", 0.8098, 0.7112, 0.5092], ["O", 0.4493, 0.3457, 0.5239]]}, "structure_after_r2scan": {"lattice_angstrom": [[10.712, 0.2, 0.405], [0.2, 11.092, 0.099], [0.405, 0.099, 11.676]], "sites_fractional": [["O", 0.5601, 0.3777, 0.7393], ["Lu", 0.3242, 0.9014, 0.4951], ["O", 0.691, 0.3779, 0.4825], ["O", 0.5449, 0.8681, 0.8865], ["Hf", 0.584, 0.7153, 0.6152], ["Hf", 0.8684, 0.1738, 0.1915], ["Hf", 0.4168, 0.4399, 0.1089], ["Hf", 0.6035, 0.9381, 0.2689], ["Hf", 0.4318, 0.6554, 0.3638], ["Hf", 0.7399, 0.7942, 0.8369], ["O", 0.6767, 0.8589, 0.6935], ["O", 0.703, 0.8754, 0.4094], ["O", 0.0834, 0.9811, 0.7909], ["O", 0.4777, 0.8716, 0.6001], ["O", 0.2375, 0.4805, 0.4742], ["O", 0.1058, 0.637, 0.2071], ["O", 0.5361, 0.1099, 0.8692], ["Hf", 0.2981, 0.3395, 0.5873], ["O", 0.5077, 0.0104, 0.1298], ["O", 0.2767, 0.377, 0.9151], ["O", 0.8878, 0.0076, 0.5594], ["O", 0.0432, 0.419, 0.3181], ["O", 0.7642, 0.3024, 0.2837], ["Hf", 0.1722, 0.5082, 0.8458], ["O", 0.6498, 0.6549, 0.9483], ["O", 0.2715, 0.0599, 0.1044], ["O", 0.3324, 0.8421, 0.0044], ["O", 0.9194, 0.775, 0.7568], ["O", 0.7971, 0.9628, 0.8566], ["O", 0.427, 0.3123, 0.2715], ["O", 0.2841, 0.4885, 0.6896], ["O", 0.001, 0.0442, 0.1226], ["Hf", 0.5984, 0.2753, 0.6046], ["Hf", 0.8, 0.0694, 0.7002], ["Hf", 0.0115, 0.491, 0.1538], ["O", 0.2023, 0.2137, 0.2326], ["O", 0.6059, 0.5724, 0.356], ["O", 0.0729, 0.9321, 0.3989], ["O", 0.7412, 0.6313, 0.7339], ["Hf", 0.7573, 0.6996, 0.3464], ["O", 0.3608, 0.5294, 0.2718], ["Hf", 0.2299, 0.3865, 0.32], ["O", 0.6216, 0.0929, 0.6379], ["O", 0.9136, 0.7979, 0.3258], ["O", 0.8218, 0.1799, 0.0287], ["O", 0.0272, 0.4054, 0.8274], ["O", 0.5075, 0.6444, 0.7627], ["Hf", 0.9124, 0.3196, 0.9521], ["Hf", 0.9087, 0.6384, 0.6287], ["O", 0.4082, 0.255, 0.0627], ["Lu", 0.8866, 0.3646, 0.4294], ["Hf", 0.6483, 0.4988, 0.8298], ["Hf", 0.4117, 0.0054, 0.9822], ["O", 0.305, 0.1511, 0.9117], ["O", 0.0801, 0.1875, 0.9301], ["Hf", 0.221, 0.6273, 0.5795], ["Hf", 0.1062, 0.8006, 0.7881], ["O", 0.1466, 0.262, 0.6809], ["Hf", 0.4453, 0.2774, 0.8706], ["O", 0.2578, 0.7314, 0.4199], ["O", 0.2191, 0.7993, 0.6386], ["Hf", 0.5175, 0.9762, 0.7344], ["Lu", 0.9591, 0.0283, 0.9436], ["O", 0.6787, 0.7626, 0.2021], ["O", 0.914, 0.4644, 0.5941], ["O", 0.3934, 0.2261, 0.7016], ["Hf", 0.3941, 0.1372, 0.2347], ["Hf", 0.5904, 0.3848, 0.3385], ["O", 0.9883, 0.2426, 0.5291], ["O", 0.4668, 0.8278, 0.3425], ["Hf", 0.1174, 0.1182, 0.4748], ["O", 0.5189, 0.0809, 0.3433], ["O", 0.0953, 0.5697, 0.0014], ["Hf", 0.4353, 0.7128, 0.9155], ["Hf", 0.9513, 0.3148, 0.6915], ["O", 0.8529, 0.571, 0.2494], ["Hf", 0.2027, 0.2456, 0.0505], ["Hf", 0.0948, 0.7495, 0.3403], ["Hf", 0.2083, 0.1111, 0.7699], ["O", 0.9138, 0.1662, 0.795], ["O", 0.2205, 0.0469, 0.5924], ["O", 0.3424, 0.9717, 0.7959], ["O", 0.864, 0.4751, 0.0421], ["Hf", 0.8706, 0.9635, 0.3954], ["O", 0.0589, 0.8272, 0.9651], ["O", 0.3696, 0.613, 0.0479], ["Hf", 0.1351, 0.02, 0.2308], ["O", 0.2722, 0.0374, 0.3526], ["O", 0.2502, 0.6888, 0.8637], ["O", 0.4369, 0.6438, 0.5356], ["O", 0.0397, 0.671, 0.4998], ["Hf", 0.1803, 0.7285, 0.0555], ["O", 0.2319, 0.2554, 0.4484], ["O", 0.978, 0.1232, 0.3338], ["O", 0.5232, 0.4301, 0.949], ["O", 0.7721, 0.0326, 0.2574], ["O", 0.2209, 0.4149, 0.1393], ["O", 0.7926, 0.3878, 0.8342], ["O", 0.7799, 0.2456, 0.646], ["Lu", 0.7131, 0.5852, 0.1135], ["O", 0.0822, 0.6174, 0.7163], ["O", 0.59, 0.4531, 0.1684], ["O", 0.1705, 0.8458, 0.1966], ["O", 0.0083, 0.3065, 0.1094], ["O", 0.7556, 0.6708, 0.522], ["O", 0.4687, 0.3347, 0.4926]]}, "run_times": ["r²SCAN and HSE06 on the channel's crystal in our DFT code (8 atoms): 26 s on 16 vCPUs (Intel Xeon).", "melt, quench and vibrations of the glass with PET-MAD, 6 runs (106 atoms): 2,102 to 2,278 s each on 4 vCPUs (AMD EPYC).", "r²SCAN relaxation of the glass in our DFT code, 6 runs (106 atoms): 373 to 878 s each on 16 vCPUs (AMD EPYC, Intel Xeon).", "levels of the glass in our DFT code, once with HSE06 and twice with dielectric-dependent PBE0, 6 runs (106 atoms): 499 to 894 s each on 16 vCPUs (AMD EPYC, Intel Xeon).", "melt and quench of the insulator on the channel with PET-MAD, 10 runs (216 atoms): 891 to 3,690 s each on 16 vCPUs (AMD EPYC).", "r²SCAN relaxation of the stack in our DFT code, 10 runs (216 atoms): 220 to 406 s each on 16 vCPUs (Intel Xeon)."]}